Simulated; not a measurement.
{"formula": "FeSbSe", "space_group": "P2_1/c", "property": "large polarons", "method": {"name": "r²SCAN, by Fröhlich's model and Feynman's solution of it, from the band masses, the Born charges and the vibrations at Γ", "program": "dft", "known_error": "In our tests on six simple semiconductors and halides, the electrons' coupling lay within 20% of the value that follows from measurements in five (listed by Devreese, arXiv:cond-mat/0004497) and was half of it in CuCl (whose measured phonon we took from memory), and holes, edges of d or f bands and compounds of Pb, Bi or Po weren't tested."}, "notes": ["Spin–orbit coupling is left out. Where an edge is made of the levels of Sb or Se, other than s levels, it can change that carrier's mass severalfold, and the other values change with the mass.", "Masses are in electron masses, at the polar phonons' energy from each band edge, and α is the Fröhlich coupling. The model leaves out short-range forces, which can trap a carrier whatever its α.", "Here k is in the reciprocal vectors of the cell that is given."], "caution": "Some of these results are doubtful; see the notes after them.", "structure": {"cell": {"a": 6.205, "b": 6.099, "c": 6.211, "beta": 113.35}, "sites": [["Fe", "4e", 0.2096, 0.0089, 0.202], ["Sb", "4e", 0.3569, 0.638, 0.1248], ["Se", "4e", 0.1461, 0.1376, 0.8278]], "relaxed_in": "r²SCAN", "starting_structure": "a calculated one from the Materials Project"}, "values": {"electron_frohlich_coupling": null, "electron_polaron_binding_meV": null, "electron_polaron_mass_m_e": null, "hole_frohlich_coupling": 0.273, "hole_polaron_binding_meV": 10, "hole_polaron_mass_m_e": 1.2, "mean_longitudinal_polar_phonon_meV": 37}, "ground_state": {"method": "r²SCAN", "program": "dft", "energy_above_hull_meV_per_atom": 137, "magnetic_order": "none"}, "notes_on_the_results": {"notes": ["ε∞ is 23.67 and ε₀ is 35.0, and 1/ε∞ − 1/ε₀, as a mean over directions, is 0.0137. The longitudinal polar modes that screen most lie between 25 and 43 meV.", "Electrons, at a point near k = (0.11, 0.02, 0.01): the conductivity mass is 3.1, and α uses ⟨√m⟩² = 4.8. Summed over the polar modes, α is 0.57, and with a mean phonon of 37 meV the length √(ħ/2mω) is 4.6 Å. The polaron is bound by 21.5 meV, and its mass is 3.5. With the band's anisotropy, the coupling adds to the polaron's mass, to first order, as α = 0.73 would in a round band. By direction and band, the masses run from about 2.3 to 55 or more, so one mass stands for them only roughly. So heavy a carrier, with so short a length, may really be a small polaron, which this model doesn't describe. The conductivity mass and the polaron's mass are unsure, since they depend on how the band is interpolated and averaged between the calculated directions. The band is no ellipsoid, and by a rough estimate its warping could change the polaron's mass by over a fifth. None of these numbers for the electrons counts as a value, since in some directions their band turns back short of the energy at which its mass is fitted, so that the fitted masses jump from one direction to the next, and since in r²SCAN another valley at a point near k = (0.41, 0, −0.04), or a flat stretch of the band, lies within 0.05 eV of their edge, and the model leaves that out.", "Holes, at a point near k = (0.52, 0, −0.27): the conductivity mass is 1.1, and α uses ⟨√m⟩² = 1.1. Summed over the polar modes, α is 0.27, and with a mean phonon of 37 meV the length √(ħ/2mω) is 9.8 Å. The polaron is bound by 10.1 meV, and its mass is 1.2. Another valley at a point near k = (0.5, 0, 0), 0.06 eV further from the gap, is left out.", "Each band within 0.12 eV of an edge is calculated out to 0.4 Å⁻¹ from it, and interpolated smoothly between the calculated directions. The conductivity mass is from the carriers' mean squared speed in those bands, by Boltzmann's weights. Their kT is set to two fifths of the phonons' energy, so that a parabolic band's current would be carried at that energy.", "For the coupling and the range of masses, a band is taken as a parabola in each direction, which understates α and the polaron's mass where it flattens further out. Where it doesn't reach the phonons' energy, the parabola is fitted where it comes nearest to that, and is rough. In the coupling, a split-off band counts by its Boltzmann factor at 300 K, or is left out if it's over 0.04 eV away and flat in some direction. A polaron's mass is the conductivity mass times the factor that Feynman's whole solution gives for the ellipsoid that best fits its band.", "With so narrow a calculated gap, ε∞ and a light band's mass can be far off, and the polarons' values with them.", "The remaining notes are on the crystal's structure and ground state.", "Without spin–orbit coupling, a narrow gap in r²SCAN of a compound of Sb, Te, Hg or Tl can be too wide as well as too narrow."]}, "run_times": {"this_property": ["r²SCAN DFPT Γ-point phonons, permittivity and Born charges with their ground state (12 atoms, 180 k-points, further k-points of its own for the field's response): 4.6 min on 16 vCPUs (Intel Xeon).", "r²SCAN single point with band energies, 3 runs (12 atoms, 5×5×5 k-mesh): from 10 s (bands at 42 k-points) to 21 s (bands at 393 k-points) on 16 vCPUs (AMD EPYC), summing to 48 s.", "r²SCAN single point with band energies, 7 runs (12 atoms, 5×5×5 k-mesh): from 16 s (bands at 1 k-point) to 28 s (bands at 41 k-points) on 4 vCPUs (AMD EPYC), summing to 2.2 min.", "r²SCAN single point with band energies, 5 runs (12 atoms, 5×5×5 k-mesh): from 14 s (bands at 17 k-points) to 50 s (bands at 33 k-points) on 4 vCPUs (Intel Xeon), summing to 3.0 min.", "Together these used 1.8 vCPU-hours."]}}